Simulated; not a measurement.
{"formula": "SrCl2", "space_group": "Fm-3m", "property": "the electronic and static permittivities, Born charges and optical vibrations at Γ", "method": {"name": "the dielectric response, starting from the crystal as relaxed in HSEsol", "program": "our DFT code", "run_in": "HSEsol", "as_run": ["Our DFT code calculated the response to a field and the vibrations at Γ by perturbation theory in HSEsol, for the relaxed crystal."], "by_quantity": ["birefringence: HSEsol, of the electrons alone, at long wavelengths; in size", "refractive index: HSEsol, of the electrons alone, at long wavelengths"], "in_general": "Perturbation theory gives the electronic permittivity and, except in most magnets, the Born charges. Where it can't take the ground state's functional, another stands in. Harmonic vibrations give the ions' part. Against measurements, r²SCAN's electronic permittivity was typically 5% off (HSE06's 2%), at worst 31% high or 66% low, and the top frequency 3%. Across 120 crystals, r²SCAN's static permittivity was typically 4% off below 20, and 21% above. Our DFT code gives the electrons' response and force constants. A repeat uses VASP. Our own scripts take slopes where runs give only forces or Berry phases, impose symmetry and sum rules, find the modes, and apply Gonze and Lee's formulas."}, "notes": ["Our DFT code calculated the response to a field and the vibrations at Γ by perturbation theory in HSEsol, for the relaxed crystal."], "structure": {"cell": {"a": 6.912}, "sites": [["Sr", "4a", 0, 0, 0], ["Cl", "8c", 0.25, 0.25, 0.25]], "relaxed_in": "HSEsol", "starting_structure": "a measured one from the Crystallography Open Database"}, "values": {"electronic_permittivity": 2.81, "static_permittivity": 7.3, "refractive_index": 1.677, "birefringence": 0, "lowest_optical_vibration_at_Γ_in_cm⁻¹": 143, "highest_vibration_at_Γ_without_the_longitudinal_shift_in_cm⁻¹": 184, "highest_vibration_at_Γ_with_the_longitudinal_shift_in_cm⁻¹": 231}, "notes_on_the_results": {"notes": ["Electronic permittivity ε∞, with the ions held: 2.81. Well below the gap and above the vibrations, the mean gives a refractive index of 1.677.", "Born charges in e, as means over directions: Sr +2.46, Cl −1.23.", "Static permittivity, with the ions free and the cell held: 7.31. The ions' part comes from the vibration at 143 cm⁻¹, whose kinetic energy is 55% Cl and 45% Sr.", "Optical vibrations at Γ, without the longitudinal shift, in cm⁻¹: 143* (×3), 184 (×3). Those marked * are infrared-active. The lowest one's kinetic energy is 55% Cl and 45% Sr, and the highest one's 100% Cl. With the field that a long polar wave brings, the highest frequency in any direction is 231 cm⁻¹, and that vibration's kinetic energy is 55% Cl and 45% Sr."]}, "run_times": {"this_calculation": ["Our DFT code, HSEsol DFPT Γ-point phonons with their ground state (3 atoms, 5×5×5 k-mesh): 83 s on 16 vCPUs (Intel Xeon).", "Our DFT code, HSEsol single point (3 atoms, 3×3×3 k-mesh): 7 s on 16 vCPUs (Intel Xeon).", "Our DFT code, HSEsol DFPT permittivity and Born charges with their ground state (3 atoms, 3×3×3 k-mesh, 4×4×4 k-mesh for the field's response in a reduced basis, 3×3×3 k-mesh for the exact exchange in that response): 32 s on 16 vCPUs (Intel Xeon).", "Together these used 33 vCPU-minutes."]}}